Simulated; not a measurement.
{"formula": "Tl2VCl5", "space_group": "P4/mmm", "property": "magnetic ground state among collinear orders", "method": {"name": "r²SCAN+U+rVV10 (U = 1 eV on V)", "program": "dft", "known_error": "On oxides and halides with a U in our tests, it told rightly whether a magnet has a net moment or is an antiferromagnet in 158 of 184, missed measured ordered moments by 0.3 μB on average, and gave an order to 10 of 11 that really have none. Its competing phases and elements may have used any of our builds. Put on one zero, their energies agreed within 0.13 meV per atom in nine of ten, but about one magnetic run in fifty ended in another state."}, "notes": ["The moments are spins alone, and a site's is that within a sphere whose radius is about 0.4 of its atom's shortest bond.", "The values with spin–orbit coupling rest on a further run, with no atom moved and the spins started along c. All the others leave it out.", "In our tests on five chlorides and bromides, the gap in r²SCAN with a U was up to 1.5 eV too narrow."], "caution": "Some of these results are doubtful; see the notes after them.", "values": {"magnetic_order": "antiferromagnetic", "kind_of_order_is_decided_in_this_method": true, "net_moment_μB_per_formula_unit": 0.0, "site_moments_μB": {"V": [1.74, -1.74]}, "with_spin_orbit": {"sizes_of_spin_moments_μB": {"V": 1.74}}, "without_it_on_the_same_k_points": {"sizes_of_spin_moments_μB": {"V": 1.74}}, "list_of_orders": [{"order": "the ground state's order (spins opposed in all of the V–V pairs at 4.80 Å and all at 6.84 Å)", "energy_meV_per_magnetic_atom": -14.4}, {"order": "spins opposed in all of the V–V pairs at 4.80 Å and half at 6.84 Å", "energy_meV_per_magnetic_atom": -14.1}, {"order": "spins opposed in all of the V–V pairs at 4.80 Å and none at 6.84 Å", "energy_meV_per_magnetic_atom": -13.7}, {"order": "spins opposed in none of the V–V pairs at 4.80 Å and all at 6.84 Å", "energy_meV_per_magnetic_atom": -0.4}, {"order": "parallel spins", "energy_meV_per_magnetic_atom": 0}]}, "structure": {"cell": {"a": 6.849, "c": 4.787}, "sites": [["Tl", "2e", 0, 0.5, 0.5], ["V", "1a", 0, 0, 0], ["Cl", "1b", 0, 0, 0.5], ["Cl", "4j", 0.2437, 0.2437, 0]], "relaxed_in": "r²SCAN+U+rVV10 (U = 1 eV on V)", "starting_structure": "a calculated one, made by putting other elements into a structure from the Materials Project or the Crystallography Open Database and relaxing it with the learned potential PET-OMat"}, "ground_state": {"method": "r²SCAN+U+rVV10", "program": "dft", "energy_above_hull_meV_per_atom": 30}, "notes_on_the_results": {"notes": ["By their coarse meshes of k-points, the list's energies can be several meV off.", "Spins are opposed in all of the V–V pairs at 4.79 Å. The spins form alternating (111) layers, 3.4 Å apart. The pairs that Cl bridges at over 140° are V–Cl–V at 4.79 Å (180°), all opposed.", "This is the lowest state found from seven collinear starts. The list's distances and energies, per V, are from rougher runs with fewer k-points, on the structure relaxed from parallel spins. With the two compared states relaxed and with the full k-points, this state lies 14.8 meV per V below parallel spins. The list leaves out further states, from −0.2 up.", "The electrons with a U may settle in several states, and this is the lowest that a search found in this cell."]}}